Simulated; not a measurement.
{"formula": "C2H12O4S", "space_group": "P2_1/c", "property": "orbital make-up of the electronic states", "method": {"name": "r²SCAN+rVV10, with Löwdin's projections of the states", "program": "our DFT code", "known_error": "In our tests on 61 crystals, our DFT code and VASP agreed within 0.05 eV on a centre and 1 point on a share nine times in ten, but another choice of orbitals often changes a share by 10 to 60% of itself, and typically moves a centre by 0.1 eV, or by 0.3 for an early metal's d and 0.7 for a metal's p."}, "notes": ["Our DFT code projects the states on free atoms' orbitals, made orthogonal by Löwdin's method, and our own script averages over energy, so counts and shares are approximate.", "A shell's centre is the mean energy of the middle 80% of its filled states, over all its element's atoms, and its marks are the means around their 10% and 90% points. Its count includes its share of the bonds, so a formally empty shell has one too.", "What a shell has below the lowest energy that is counted, as in the 2s bands of N, O and F, is left out, so its count can be short.", "Energies are from the valence-band top, and states are counted down to −12 eV. A shell may have gaps between its marks, so its centre is a mean and needn't be a level. Weight in a distant band can pull a mark far out, and the centre too.", "The shares of the highest filled and the lowest empty state are means over any states that are degenerate with them. Those within 0.3 eV can differ, since a flatter band nearby can outweigh that state.", "The rest of the states lies in shells that aren't named, such as most elements' outer s, or in no orbital, as between the atoms.", "The remaining notes are on the crystal's structure and ground state.", "In a crystal of molecules, the gap in r²SCAN+rVV10 was typically 35 to 45% narrower than by G₀W₀ in our tests."], "structure": {"cell": {"a": 9.753, "b": 6.903, "c": 9.69, "beta": 99.69}, "sites": [["C", "4e", 0.2162, 0.1176, 0.1237], ["C", "4e", 0.2507, 0.0272, 0.5165], ["H", "4e", 0.0684, 0.6687, 0.2354], ["H", "4e", 0.1124, 0.4956, 0.3386], ["H", "4e", 0.1455, 0.4999, 0.6388], ["H", "4e", 0.203, 0.6, 0.9613], ["H", "4e", 0.2707, 0.1717, 0.2238], ["H", "4e", 0.2902, 0.0715, 0.0574], ["H", "4e", 0.3029, 0.5136, 0.1209], ["H", "4e", 0.3082, 0.6779, 0.329], ["H", "4e", 0.3226, 0.0987, 0.458], ["H", "4e", 0.4446, 0.7407, 0.2681], ["H", "4e", 0.4572, 0.0522, 0.861], ["H", "4e", 0.4768, 0.7104, 0.5337], ["O", "4e", 0.0595, 0.2306, 0.8903], ["O", "4e", 0.1389, 0.6265, 0.314], ["O", "4e", 0.4107, 0.688, 0.3511], ["O", "4e", 0.4799, 0.1915, 0.8685], ["S", "4e", 0.1129, 0.1901, 0.5365]], "relaxed_in": "r²SCAN+rVV10", "starting_structure": "a measured one, of the deuterated compound, from the Crystallography Open Database"}, "values": {"filled_shells": {"C 2p": {"electrons_per_atom": 3.4, "centre_eV": -4.82, "lower_mark_eV": -6.7, "upper_mark_eV": -2.4}, "H 1s": {"electrons_per_atom": 0.5, "centre_eV": -5.74, "lower_mark_eV": -8.4, "upper_mark_eV": -3.4}, "O 2p": {"electrons_per_atom": 5.0, "centre_eV": -3.5, "lower_mark_eV": -7.5, "upper_mark_eV": -1.1}, "S 3p": {"electrons_per_atom": 2.7, "centre_eV": -4.23, "lower_mark_eV": -6.3, "upper_mark_eV": -0.2}}, "shares_within_0.3_eV_of_the_valence_band_top_percent": {"O 2p": 52, "S 3p": 25, "C 2p": 9, "H 1s": 4, "the rest": 10}, "shares_within_0.3_eV_of_the_conduction_band_bottom_percent": {"S 3p": 42, "H 1s": 11, "O 2p": 10, "C 2p": 9, "the rest": 28}, "shares_of_the_highest_filled_state_percent": {"O 2p": 49, "S 3p": 27, "C 2p": 10, "H 1s": 4, "the rest": 10}, "shares_of_the_lowest_empty_state_percent": {"S 3p": 42, "H 1s": 12, "O 2p": 10, "C 2p": 7, "the rest": 29}}, "ground_state": {"method": "r²SCAN+rVV10", "program": "our DFT code", "energy_above_hull_meV_per_atom": 80, "magnetic_order": "none"}, "notes_on_the_results": {"notes": ["The remaining notes are on the crystal's structure and ground state.", "Its volume ends 9% smaller than in the measured structure from which it began. The calculation leaves out thermal and zero-point expansion."]}, "run_times": {"this_property": ["Our DFT code, r²SCAN+rVV10 single point with density of states (76 atoms, 36 k-points, 288-point k-mesh for the density of states): 92 s on 16 vCPUs (AMD EPYC)."]}}